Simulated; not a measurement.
{"formula": "AgIn4SnSe8", "space_group": "R3m", "property": "plasma frequency and Fermi velocity", "method": {"name": "r²SCAN+rVV10", "program": "The DFT code and BoltzTraP2 26.3.1", "known_error": "In our tests on 28 metals, its plasma frequencies missed the measured ones by 13% in the median and were mostly too high, most of all in the magnets Fe and FeSn, at 1.7 and 2.6 times the measured."}, "notes": ["BoltzTraP2 interpolated the bands from 65 irreducible k-points. The sums over the Fermi surface are at 300 K, without spin–orbit coupling. The plasma frequency is Drude's, unscreened. All electrons are taken to have one mean free path λ, which isn't calculated. Correlations that make electrons heavier are left out."], "values": {"plasma_frequency_eV": 2.11, "rms_fermi_velocity_1e5_m_per_s": 4.91, "resistivity_times_mean_free_path_1e-16_ohm_m2": 56.9, "lowest_plasma_frequency_eV": 1.97, "highest_plasma_frequency_eV": 2.17, "resistivity_times_mean_free_path_along_best_axis_1e-16_ohm_m2": 51.8, "resistivity_times_mean_free_path_along_worst_axis_1e-16_ohm_m2": 71.0}, "structure": {"cell": {"a": 8.101, "c": 19.588}, "sites": [["Ag", "3a", 0, 0, 0], ["In", "3a", 0, 0, 0.2476], ["In", "9b", 0.1737, 0.8263, 0.4567], ["Sn", "3a", 0, 0, 0.6312], ["Se", "3a", 0, 0, 0.384], ["Se", "3a", 0, 0, 0.8675], ["Se", "9b", 0.1593, 0.8407, 0.7116], ["Se", "9b", 0.1776, 0.8224, 0.2046]], "relaxed_in": "r²SCAN+rVV10", "starting_structure": "a calculated one from the Alexandria database"}, "ground_state": {"method": "r²SCAN+rVV10", "program": "dft", "energy_above_hull_meV_per_atom": 26, "magnetic_order": "none"}, "notes_on_the_results": {"notes": ["The plasma frequency is 2.17 eV in the ab plane and 1.97 along c, with a root mean square of 2.11. On their own k-mesh, these sums have 0.19 states per eV and atom at the Fermi level.", "The resistivity times λ is 51.8 × 10⁻¹⁶ Ω m² in the ab plane and 71.0 along c, with a harmonic mean of 56.9."]}, "run_times": {"this_property": ["r²SCAN+rVV10 single point with band energies, 3 runs (14 atoms, 5×5×5 k-mesh): from 12 s (bands at 32 k-points) to 61 s (bands at 320 k-points) on 16 vCPUs (AMD EPYC), summing to 94 s.", "BoltzTraP2, band interpolation and Boltzmann transport, 2 runs (14 atoms, 4 bands): 2 s (32 irreducible k-points) and 2 s (65 irreducible k-points) on 4 vCPUs (Intel Xeon).", "Together these used 25 vCPU-minutes."]}}